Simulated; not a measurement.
{"formula": "BaNb2O6", "space_group": "C222_1", "property": "Pockels effect", "method": {"name": "r²SCAN perturbation theory for χ⁽²⁾, the Raman tensors, the Born charges and the vibrations at Γ, in a clamped cell at 0 K and at low optical frequency", "program": "The DFT code, with our own scripts for combining those by Veithen, Gonze and Ghosez's formula", "known_error": "In our tests on ten bulk crystals with gaps over 1.5 eV in r²SCAN, a main entry was typically 16% from the measured one and 0.6 to 1.3 times it, but three or four times off against films of AlN and GaN, and other entries were rougher."}, "notes": ["r is in Voigt's notation, with x, y and z along a, b and c. Symmetry gives the entries that aren't listed, and all change sign in the inverted crystal.", "Each largest value is over all polarisations of the light and directions of the field. The field's sense, which isn't given, is the one that makes r positive, and its parts' signs follow that.", "A field E changes the refractive index n by −n³rE/2.", "A direction in square brackets is a lattice vector's.", "The remaining notes are on the crystal's structure and ground state.", "A real form can lie above another if it is made at high pressure or temperature. DFT can also misrank two forms, as r²SCAN puts rutile above anatase, and hcp Co above bcc.", "In a wide-gap oxide of Ti, V, Nb, Ta, Mo or W, the gap in r²SCAN is typically 0 to 15% below the measured edge of absorption, by our tests."], "caution": "Some of these results are doubtful; see the notes after them.", "values": {"largest_r_pm_per_V": 12.3, "largest_n3r_pm_per_V": 137, "largest_n3r_over_the_permittivity_along_the_field_pm_per_V": 2.21, "of_the_largest_r": {"light_polarised": "at θ = 90° from z and φ = 45° from x", "field": "along c", "electrons_part_pm_per_V": 0.14, "ions_part_pm_per_V": 12.2, "clamped_permittivity_along_the_field": 63.8, "vibrations_that_give_most": [{"frequency_cm-1": 42, "part_pm_per_V": 4.76, "kinetic_energy": "44% on O, 38% on Nb and 18% on Ba"}, {"frequency_cm-1": 151, "part_pm_per_V": 3.43, "kinetic_energy": "48% on Nb and 47% on O"}, {"frequency_cm-1": 95, "part_pm_per_V": 2.02, "kinetic_energy": "48% on Ba, 30% on Nb and 22% on O"}]}, "of_the_largest_n3r_over_the_permittivity": {"light_polarised": "at θ = 90° from z and φ = 46° from x", "field": "along [101]", "refractive_index": 2.234, "r_pm_per_V": 9.81, "electrons_part_pm_per_V": 0.12, "ions_part_pm_per_V": 9.69, "clamped_permittivity_along_the_field": 49.6, "vibrations_that_give_most": [{"frequency_cm-1": 42, "part_pm_per_V": 3.79, "kinetic_energy": "44% on O, 38% on Nb and 18% on Ba"}, {"frequency_cm-1": 151, "part_pm_per_V": 2.74, "kinetic_energy": "48% on Nb and 47% on O"}]}, "r_pm_per_V": {"r63": -12.3, "r52": -2.31, "r41": -0.11}, "electrons_parts_pm_per_V": {"r63": -0.14, "r52": -0.16, "r41": -0.15}, "ions_parts_pm_per_V": {"r63": -12.2, "r52": -2.16, "r41": 0.05}, "refractive_indices_for_light_polarised": {"along a": 2.211, "along b": 2.256, "along c": 2.158}}, "structure": {"cell": {"a": 7.821, "b": 12.28, "c": 10.34}, "sites": [["Ba", "4b", 0, 0.0735, 0.25], ["Ba", "4b", 0, 0.6304, 0.25], ["Nb", "8c", 0.2284, 0.3617, 0.0722], ["Nb", "8c", 0.2318, 0.1431, 0.9228], ["O", "4a", 0.1979, 0, 0], ["O", "4a", 0.8089, 0, 0], ["O", "8c", -0.0003, 0.3799, 0.4649], ["O", "8c", -0.0021, 0.1589, 0.6146], ["O", "8c", 0.2197, 0.201, 0.3914], ["O", "8c", 0.2147, 0.4189, 0.25], ["O", "8c", 0.2191, 0.2035, 0.1078]], "relaxed_in": "r²SCAN", "starting_structure": "a measured one from the Crystallography Open Database"}, "ground_state": {"method": "r²SCAN", "program": "dft", "energy_above_hull_meV_per_atom": 7, "magnetic_order": "none"}, "notes_on_the_results": {"notes": ["The electrons' response keeps r²SCAN's own gap, which is about 3.5 eV on its k-mesh, though a mesh can miss the band edges. The cell is clamped, as above its acoustic resonances, so the part that a piezoelectric strain adds is left out.", "An error of 0.06 eV/Å² in the force constants could change the largest r by up to about 1.68 pm/V.", "The product n³r is largest for about the same light and field as r.", "An error of 0.06 eV/Å² in the force constants could change the r in the largest n³r over the permittivity by up to about 1.34 pm/V.", "The remaining notes are on the crystal's structure and ground state.", "The crystal lies 7 meV per atom above another structure of this formula, a measured one (COD 1534920) in space group P2_1/c."]}, "run_times": {"this_property": ["r²SCAN DFPT Raman tensors and χ⁽²⁾ with their ground state (36 atoms, 18 k-points, further k-points of its own for the field's response): 4.5 min on 16 vCPUs (AMD EPYC).", "r²SCAN DFPT Γ-point phonons, permittivity and Born charges with their ground state (36 atoms, 24 k-points, further k-points of its own for the field's response): 3.8 min on 16 vCPUs (AMD EPYC).", "r²SCAN DFPT Γ-point phonons with their ground state (36 atoms, 96 k-points): 6.4 min on 16 vCPUs (AMD EPYC).", "Together these used 3.9 vCPU-hours."]}}